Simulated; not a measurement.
{"formula": "CrTeSe4", "space_group": "C2/m", "property": "lattice thermal conductivity", "of": {"temperature_K": 300}, "method": {"name": "the phonons' Boltzmann equation with three-phonon, four-phonon and isotope scattering but none by electrons or spins, and wave-like tunnelling between branches, on forces from r²SCAN+rVV10", "program": "The DFT code, phono3py 4.13 and FourPhonon 1.3, with our own scripts for the force constants", "known_error": "In our test on six metals, against the lattice's part in published calculations that have the electrons' scattering, three came within 15% and three were about 2 to 4 times too high, and four carbides and nitrides that we checked for their high values were 4 to 9 times too high."}, "notes": ["The crystal is taken as perfectly ordered, and any mixing of its elements on one kind of site, as in a solid solution, would usually lower the conductivity, and greatly if their masses differ widely.", "The conductivity is a mean over directions, for the perfect lattice as it is at 0 K, whether or not that survives to this temperature.", "The force constants were fitted to the forces in 118 randomly displaced supercells, without the long-range forces of Born charges, which need a gap.", "Across weak bonds the value is the least sure: in three layered crystals, other random supercells moved it by 11 to 24%, and the ratio of the best direction to the worst by up to 37%.", "The forces are those of the antiferromagnetic state that was calculated, at 0 K. Heat that the spins carry is left out, and so is their scattering of phonons. That scattering would lower the lattice's part, above all where the spins are disordered.", "The strongest bonds set the cubic forces' share, which says little of a loosely held atom.", "The carriers' medians are weighted by the heat that each mode carries, and that of the free path needn't be the product of the other two. These medians follow whichever modes still carry the heat, so more scattering can raise them.", "The carriers' speed along a direction is only its part that way, and the figures that name no direction are of the mean.", "Branches are counted from the lowest at each wavevector.", "The phonons' mesh has 2,090 wavevectors, and a listed mode's share of the heat is that of all its equivalent wavevectors together. The modes nearest Γ also stand for the longer waves that the mesh misses, so their shares, and those of the lowest frequencies, depend on the mesh.", "Tunnelling between branches is in the conductivity, and is left out of the shares of the heat and of the medians.", "The grains' walls are taken to scatter every phonon. The values by axis within one grain include tunnelling.", "An element's sites are numbered in the order in which the structure lists them.", "The heat capacity and the diffusivity too are the vibrations' alone.", "The supercells' electrons are smeared by 0.2 eV, which weakens any anomaly that comes from the Fermi surface.", "Wavevectors q are in the reciprocal axes of the conventional cell.", "The values leave out spin–orbit coupling.", "The remaining notes are on the crystal's structure and ground state.", "r²SCAN+rVV10 can give a metal moments that are too large, or that the real one lacks, and can choose the wrong order."], "caution": "The crystal's structure or ground state is in some doubt; see the notes after the results.", "structure": {"cell": {"a": 13.38, "b": 3.734, "c": 6.553, "beta": 117.47}, "sites": [["Cr", "2a", 0, 0, 0], ["Te", "2d", 0, 0.5, 0.5], ["Se", "4i", 0.1307, 0, 0.8179], ["Se", "4i", 0.38, 0, 0.7372]], "relaxed_in": "r²SCAN+rVV10", "starting_structure": "a calculated one from the Alexandria database"}, "values": {"conductivity_W_per_m_K": 8.6, "conductivity_by_axis_W_per_m_K": {"a": 3.5, "b": 13, "c": 11}, "principal_conductivities_W_per_m_K": [1.3, 11, 13], "isotopically_pure_conductivity_W_per_m_K": 8.8, "conductivity_in_100_nm_grains_W_per_m_K": 5.3, "conductivity_by_axis_within_one_100_nm_grain_W_per_m_K": {"a": 2.0, "b": 8.6, "c": 6.5}, "frequency_below_which_heat_is_carried_in_100_nm_grains_cm-1": {"50%": 61, "90%": 119}, "percent_of_heat_by_the_lowest_three_branches_in_100_nm_grains": 67, "lattice_thermal_diffusivity_mm2_per_s": 5.3, "isochoric_heat_capacity_MJ_per_m3_K": 1.63, "heat_carriers": {"median_free_path_nm": 50, "median_speed_km_per_s": 2.3, "median_lifetime_ps": 19, "percent_of_heat_capacity_that_carries_half_the_heat": 2.7}, "heat_carriers_along_the_best_direction": {"median_speed_km_per_s": 1.9, "median_lifetime_ps": 17, "percent_of_heat_capacity_that_carries_half_the_heat": 2.4}, "heat_carriers_along_the_worst_direction": {"median_speed_km_per_s": 0.86, "median_lifetime_ps": 41, "percent_of_heat_capacity_that_carries_half_the_heat": 0.32}, "frequency_below_which_heat_is_carried_cm-1": {"50%": 49, "90%": 99}, "percent_of_heat_by_frequency_cm-1": {"0 to 20": 10, "20 to 40": 26, "40 to 60": 25, "60 to 80": 17, "80 to 100": 10, "100 to 120": 4, "120 to 140": 2, "over 140": 5}, "percent_of_heat_by_branch": {"1": 15, "2": 28, "3": 33, "4": 10, "5": 7, "6": 1, "7 to 18": 6}, "modes_that_carry_the_most_heat": [{"branch": 3, "at": "q = (0, 0, 1/11)", "equivalent_wavevectors": 2, "frequency_cm-1": 21, "speed_km_per_s": 4.5, "lifetime_ps": 160, "percent_of_heat": 1.9}, {"branch": 3, "at": "q = (0, 1/19, 0)", "equivalent_wavevectors": 2, "frequency_cm-1": 20, "speed_km_per_s": 4.3, "lifetime_ps": 140, "percent_of_heat": 1.5}, {"branch": 2, "at": "q = (1/5, 0, −1/11)", "equivalent_wavevectors": 2, "frequency_cm-1": 12, "speed_km_per_s": 2.6, "lifetime_ps": 340, "percent_of_heat": 1.5}, {"branch": 3, "at": "q = (1/5, 1/19, −1/11)", "equivalent_wavevectors": 4, "frequency_cm-1": 30, "speed_km_per_s": 4.3, "lifetime_ps": 61, "percent_of_heat": 1.2}, {"branch": 3, "at": "q = (1/5, 1/19, 0)", "equivalent_wavevectors": 4, "frequency_cm-1": 22, "speed_km_per_s": 3.9, "lifetime_ps": 73, "percent_of_heat": 1.2}, {"branch": 2, "at": "q = (0, 1/19, 1/11)", "equivalent_wavevectors": 4, "frequency_cm-1": 18, "speed_km_per_s": 2.7, "lifetime_ps": 130, "percent_of_heat": 1.0}, {"branch": 3, "at": "q = (0, 1/19, 1/11)", "equivalent_wavevectors": 4, "frequency_cm-1": 30, "speed_km_per_s": 4.3, "lifetime_ps": 49, "percent_of_heat": 1.0}, {"branch": 2, "at": "q = (1/5, 1/19, 0)", "equivalent_wavevectors": 4, "frequency_cm-1": 16, "speed_km_per_s": 2.7, "lifetime_ps": 120, "percent_of_heat": 0.9}], "heat_capacity_weighted_anharmonic_linewidth_percent_of_frequency": 0.99, "cubic_forces_at_classical_thermal_displacements_percent_of_harmonic": 18, "four_phonon_percent_of_heat_carrying_phonons_scattering": 5, "tunnelling_percent_of_conductivity": 1}, "ground_state": {"method": "r²SCAN+rVV10", "program": "dft", "energy_above_hull_meV_per_atom": 19, "magnetic_order": "antiferromagnetic", "kind_of_order_is_decided_in_this_method": false}, "notes_on_the_results": {"notes": ["The direction of the lowest principal value lies 1° from the normal to b and c.", "In r²SCAN+rVV10 the crystal has no gap, or one of under 0.1 eV. Heat that electrons carry, which is most of a good metal's, is left out, and so is their scattering of phonons. In our test, InAs, InSb and black phosphorus, whose calculated gaps are under 0.1 eV, came within 13% of their measured conductivities. Cu, TiC and θ-TaN came within 15% of the lattice's part in published calculations that have that scattering, but W was 4 times as high. Al was about 2 to 3.5 times as high as published even without it. TiN, HfN, TaC and NbC, which were checked for their high values, were 4 to 9 times as high as published lattice parts.", "The conductivity would be 6% higher without four-phonon scattering, and 9% lower in the relaxation-time approximation.", "Our own correction for the longest sound waves, which phono3py's mesh samples poorly, gives 7% of the conductivity.", "By the fitted force constants, the lowest optical mode at Γ is 74 cm⁻¹, with 68% of its kinetic energy on Se (42% on Se2 and 26% on Se1), 20% on Te and 12% on Cr; and the lowest mode of the waves that double the cell, at the zone-boundary point q = (1, 0, 0), is 21 cm⁻¹, moving the atoms mostly along b, with 58% of its kinetic energy on Se (29% on Se2 and 28% on Se1), 32% on Te and 10% on Cr. Under 40 cm⁻¹ the fit can be off by tens of cm⁻¹, and can hide a weak instability. A mode can be low because its atoms are heavy, so these shares needn't show which atom is held most loosely.", "A separate calculation of its harmonic spectrum, by frozen waves, found no imaginary mode at its own wavevectors.", "The remaining notes are on the crystal's structure and ground state.", "Another structure of this formula, one from Alexandria in space group P2/m, lies 5 meV per atom below the crystal.", "The magnetic order is undecided, since the lowest states are too close to rank with confidence.", "The ground state's bands, in r²SCAN+rVV10, touch or overlap only slightly, and that functional can close a real gap."]}, "run_times": {"this_property": ["Drawing of randomly displaced supercells: 1 s on 4 vCPUs (AMD EPYC).", "r²SCAN+rVV10 single point, 122 runs (spin-polarised): from 28 s (36 atoms, 24 k-points) to 3.7 min (60 atoms, 28 k-points) on 16 vCPUs, summing to 3.5 h.", "phono3py and FourPhonon, phonon Boltzmann transport with three-phonon scattering and randomly sampled four-phonon processes, after a fit of force constants to given forces (6 atoms, 2,090 three-phonon q-points): 5.0 min on 16 vCPUs (AMD EPYC).", "Together these used 57 vCPU-hours."]}}